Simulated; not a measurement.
{"formula": "Hf2PS2", "space_group": "R-3m", "property": "relaxed structure and formation energy", "method": {"name": "r²SCAN+rVV10", "program": "dft", "known_error": "On layered crystals in our tests, it missed measured formation enthalpies by 0.08 eV per atom and volumes by 1.9% on average. Its competing phases and elements may have used any of our builds. Put on one zero, their energies agreed within 0.13 meV per atom in nine of ten, but about one magnetic run in fifty ended in another state."}, "notes": ["A learned potential took the relaxation's first steps, and DFT finished it. No distortion of lower symmetry was looked for, except any that an order of spins or orbitals brings, so the crystal may be unstable against one.", "The values with spin–orbit coupling rest on a further run, with no atom moved. All the others leave it out.", "The hull is built from a list of measured and predicted phases of these elements, in the same method. Most of those were relaxed by a learned potential and then loosely by DFT, which in a few left the potential's cell as it was.", "In our tests the cohesive energies of 22 transition metals missed by 0.4 eV per atom on average, and a compound carries its elements' errors in proportion.", "The states at the Fermi level are averaged over about 0.1 eV.", "The formation energy is relative to hcp Hf, black P (measured enthalpies usually start from red P or else from white P, which lies higher) and orthorhombic S₈.", "Our list of phases has no other structure of this formula, so none was compared."], "structure": {"cell": {"a": 3.636, "c": 26.733}, "sites": [["Hf", "6c", 0, 0, 0.3911], ["P", "3a", 0, 0, 0], ["S", "6c", 0, 0, 0.222]], "relaxed_in": "r²SCAN+rVV10", "before_relaxation": {"source": "a calculated one from the Alexandria database", "space_group": "R-3m", "cell": {"a": 3.652, "c": 28.626}, "sites": [["Hf", "6c", 0, 0, 0.3876], ["P", "3a", 0, 0, 0], ["S", "6c", 0, 0, 0.2288]]}}, "values": {"formation_energy_eV_per_atom": -1.629, "energy_above_hull_meV_per_atom": 37, "cohesive_energy_eV_per_atom": 6.24, "band_gap_eV": 0.0, "states_at_fermi_level_per_eV_per_atom": 0.27, "unenhanced_sommerfeld_coefficient_mJ_per_K2_per_mol_of_atoms": 0.63, "density_g_per_cm3": 7.36, "volume_Å3_per_atom": 20.41, "magnetic_order": "none", "formation_energy_with_spin_orbit_eV_per_atom": -1.625, "band_gap_with_spin_orbit_eV": 0.0, "states_at_fermi_level_with_spin_orbit_per_eV_per_atom": 0.27, "dimensions_of_bonding": 2, "is_polar": false, "nearest_neighbours_Å": {"Hf–S": 2.54, "Hf–P": 2.61}, "neighbours": {"Hf": "3 S at 2.54 Å and 3 P at 2.61 Å [HfS₃P₃ octahedron]", "P": "6 Hf at 2.61 Å", "S": "3 Hf at 2.54 Å"}, "shortest_distances_of_other_pairs_Å": {"Hf–Hf": 3.64}, "lowest_mixture_of_other_formulas": [{"formula": "HfS2", "space_group": "P-3m1", "share_of_atoms": 0.6, "formation_energy_eV_per_atom": -1.806, "structure_is_from": "the Materials Project"}, {"formula": "HfP", "space_group": "P6_3/mmc", "share_of_atoms": 0.4, "formation_energy_eV_per_atom": -1.456, "structure_is_from": "the Materials Project"}], "energy_above_that_mixture_meV_per_atom": 37}, "notes_on_the_results": {"notes": ["Through its 3 P and 3 S, Hf shares edges with 9 Hf, and corners with 3 Hf (Hf–P–Hf 180°).", "The strongest bonds, judged by their lengths, form layers, and the shortest contact between those is S–S at 3.63 Å.", "No lower state came from starting with parallel spins."]}, "run_times": {"relaxation_and_ground_state": ["The learned potential PET-MAD, first guess at the structure, which DFT may not use (5 atoms): 14 s on 4 vCPUs (AMD EPYC).", "r²SCAN+rVV10 single point, 4 runs (5 atoms): from 7 s (432 k-points, light settings) to 11 s (432 k-points, spin-polarised, light settings) on 4 vCPUs (AMD EPYC), summing to 36 s.", "r²SCAN+rVV10 relaxation (5 atoms, 432 k-points, 6 steps): 19 s on 4 vCPUs (AMD EPYC).", "r²SCAN+rVV10 relaxation (5 atoms, 1,024 k-points, 6 steps): 13 s on 16 vCPUs (AMD EPYC).", "r²SCAN+rVV10 single point with band energies (5 atoms, 512 k-points, bands at 267 k-points): 8 s on 16 vCPUs (AMD EPYC).", "r²SCAN+rVV10 single point with density of states (5 atoms, 256 k-points, 2,048-point k-mesh for the density of states): 13 s on 4 vCPUs (AMD EPYC).", "r²SCAN+rVV10+SOC single point with density of states (5 atoms, 256 k-points, 2,048-point k-mesh for the density of states): 15 s on 16 vCPUs (AMD EPYC).", "Together these used 15 vCPU-minutes."]}}